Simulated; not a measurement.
{"formula": "C6H2Ag2N2O4", "space_group": "P4_3", "property": "spin–orbit splittings at the band edges", "method": {"name": "r²SCAN with spin–orbit coupling", "program": "dft", "known_error": "In our tests on 11 semiconductors with no atom heavier than tellurium, r²SCAN's split-off energies were typically 5% under the measured ones (in Carrier and Wei, arXiv:cond-mat/0403409), while its gaps are usually too narrow, and its spin splittings have had only one test against measurement (Sakano et al., arXiv:1205.3005)."}, "notes": ["The bands, and so the gap, were made self-consistent with spin–orbit coupling, with no atom moved.", "Coordinates of k are in the reciprocal axes of the conventional cell.", "The remaining notes are on the crystal's structure and ground state.", "r²SCAN+rVV10 puts Cu's and Ag's filled d levels too high, so such a compound's gap is typically 0.6 to 1.1 eV too narrow, and can close."], "caution": "Some of these results are doubtful; see the notes after them.", "structure": {"cell": {"a": 7.68, "c": 11.314}, "sites": [["Ag", "4a", 0.056, 0.0783, 0], ["Ag", "4a", 0.3877, 0.4153, 0.069], ["C", "4a", 0.0928, 0.3782, 0.2362], ["C", "4a", 0.0902, 0.6757, 0.7661], ["C", "4a", 0.1159, 0.3032, 0.5146], ["C", "4a", 0.164, 0.3688, 0.8401], ["C", "4a", 0.2124, 0.551, 0.8016], ["C", "4a", 0.2434, 0.4276, 0.5343], ["O", "4a", 0.1254, 0.3571, 0.9488], ["O", "4a", 0.1307, 0.5339, 0.2562], ["O", "4a", 0.1756, 0.2476, 0.7679], ["O", "4a", 0.1911, 0.2651, 0.1902], ["N", "4a", 0.1363, 0.8422, 0.7512], ["N", "4a", 0.3823, 0.5913, 0.8048], ["H", "4a", -0.0201, 0.3387, 0.5086], ["H", "4a", 0.212, 0.5651, 0.5328]], "relaxed_in": "r²SCAN+rVV10", "starting_structure": "a measured one from the Crystallography Open Database"}, "values": {"r²SCAN_gap_without_the_coupling_eV": 1.69, "r²SCAN_gap_with_the_coupling_eV": 1.66, "valence_top_at": "near k = (0, 0, 0.08)", "conduction_bottom_at": "Γ", "valence_spin_splitting_meV": 10, "valence_spin_splitting_coefficient_α_eV_Å": 0.1, "conduction_spin_splitting_meV": 0, "conduction_spin_splitting_coefficient_α_eV_Å": "under 0.05"}, "ground_state": {"method": "r²SCAN+rVV10", "program": "dft", "energy_above_hull_meV_per_atom": 264, "magnetic_order": "none"}, "notes_on_the_results": {"notes": ["r²SCAN's gap with the coupling, 1.66 eV, is well under HSE06's with spin–orbit coupling, 2.79, which can make the spin splittings many times too large.", "Without the coupling, neither edge is a threefold level that lies clear of the other bands, so no split-off energy is given.", "Spins at the valence edge: the band's two branches lie 9.5 meV apart. The edge lies 0.046 Å⁻¹ from Γ, where time reversal makes them meet, and 2.3 meV higher than the band there. Near Γ they part by 2αk, with a linear coefficient α of 0.10 eV Å along [0 0 1] and under 0.05 across it. The spins mix Rashba's pattern with a radial one. Their component along any one axis makes up at most 76% of their squared length, with each direction of k weighted by its splitting squared. Rashba's pattern makes up 18% of the spins' squared length, with the same weights.", "Spins at the conduction edge: the band's two branches lie within 1 meV of each other. Near Γ they have no splitting that is linear in k, or one with a coefficient under 0.05 eV Å. The fit gives about 0.019, which is too small to be resolved here.", "The remaining notes are on the crystal's structure and ground state.", "Its volume ends 5% smaller than in the measured structure from which it began."]}, "run_times": {"this_property": ["r²SCAN single point, 2 runs (64 atoms): 10 s (18 k-points) and 19 s (64 k-points) on 16 vCPUs (AMD EPYC).", "r²SCAN single point with band energies, 2 runs (64 atoms, 18 k-points): 9 s (bands at 3 k-points) and 34 s (bands at 32 k-points) on 16 vCPUs (AMD EPYC).", "r²SCAN+SOC single point with band energies (64 atoms, 18 k-points, with a search for the band edges over many further k-points): 4.1 min on 16 vCPUs (AMD EPYC).", "Together these used 85 vCPU-minutes."]}}